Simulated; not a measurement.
{"formula": "La2Pt4Ge3P", "space_group": "Pm", "property": "plasma frequency and Fermi velocity", "method": {"name": "r²SCAN", "program": "The DFT code and BoltzTraP2 26.3.1", "known_error": "In our tests on 28 metals, its plasma frequencies missed the measured ones by 13% in the median and were mostly too high, most of all in the magnets Fe and FeSn, at 1.7 and 2.6 times the measured."}, "notes": ["BoltzTraP2 interpolated the bands from 2176 irreducible k-points. The sums over the Fermi surface are at 300 K, without spin–orbit coupling. The plasma frequency is Drude's, unscreened. All electrons are taken to have one mean free path λ, which isn't calculated. Correlations that make electrons heavier are left out."], "values": {"plasma_frequency_eV": 4.43, "rms_fermi_velocity_1e5_m_per_s": 5.35, "resistivity_times_mean_free_path_1e-16_ohm_m2": 14.1, "lowest_plasma_frequency_eV": 3.17, "highest_plasma_frequency_eV": 4.97, "resistivity_times_mean_free_path_along_best_axis_1e-16_ohm_m2": 11.6, "resistivity_times_mean_free_path_along_worst_axis_1e-16_ohm_m2": 24.3}, "structure": {"cell": {"a": 4.397, "b": 4.379, "c": 9.904, "beta": 90.33}, "sites": [["La", "1a", 0, 0, 0], ["La", "1b", 0.4976, 0.5, 0.5006], ["Pt", "1a", 0.5233, 0, 0.7607], ["Pt", "1a", 0.9999, 0, 0.3725], ["Pt", "1b", 0.4952, 0.5, 0.119], ["Pt", "1b", 0.9598, 0.5, 0.7563], ["Ge", "1a", 0.0147, 0, 0.6231], ["Ge", "1a", 0.4993, 0, 0.2482], ["Ge", "1b", 0.9955, 0.5, 0.2479], ["P", "1b", 0.4718, 0.5, 0.8761]], "relaxed_in": "r²SCAN", "starting_structure": "a calculated one, made by putting other elements into a structure from the Materials Project or the Crystallography Open Database and relaxing it with the learned potential PET-OMat"}, "ground_state": {"method": "r²SCAN", "program": "dft", "energy_above_hull_meV_per_atom": 31, "magnetic_order": "none"}, "notes_on_the_results": {"notes": ["The plasma frequency is 4.97 eV along b, 4.92 normal to the bc plane and 3.17 along c, with a root mean square of 4.43. On their own k-mesh, these sums have 0.50 states per eV and atom at the Fermi level.", "The resistivity times λ is 11.6 × 10⁻¹⁶ Ω m² along b, 11.7 at 2° from the normal to the bc plane and 24.3 at 2° from c, with a harmonic mean of 14.1."]}, "run_times": {"this_property": ["r²SCAN single point with band energies, 8 runs (10 atoms, 252 k-points): from 17 s (bands at 113 k-points) to 53 s (bands at 1,088 k-points) on 16 vCPUs (AMD EPYC), summing to 4.9 min.", "BoltzTraP2, band interpolation and Boltzmann transport, 4 runs (10 atoms, 6 bands): from 5 s (113 irreducible k-points) to 21 s (2,176 irreducible k-points) on 4 vCPUs (AMD EPYC), summing to 38 s.", "Together these used 81 vCPU-minutes."]}}